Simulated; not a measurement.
{"series": "Core levels after a step on α-cristobalite SiO₂(101) with 4.9 single silanols per nm²: first SiH(NMe₂)₃ binds at O–H and loses NMe₂ as HNMe₂; and in this step HY replaces the grafted group's NMe₂ with Y, releasing HNMe₂", "what_changes": "the molecule HY", "about": "These values are gathered from the members' own records, and the series may have further members that aren't given here. A pair of members is compared in the methods that have both. The methods disagree on it if two put it in opposite orders, each by more than any stated margin, and it's otherwise too close to tell if one is within that margin. Signs are counted likewise. A percentage is null where the mean size is within the margin. Agreement between methods doesn't show that they're right.", "quantities": [{"quantity": "Si 2p3/2 binding energy from the clean face's vacuum level, in eV", "methods_and_checks": ["Plane-wave PAW DFT in VASP 6.6.1, as the difference of total energies with and without a core hole, corrected on a surface for the hole's periodic images. Each functional takes the same structure, which r²SCAN+rVV10 in our DFT code relaxed, mostly from a learned potential's proposal. Each element's binding energies are tied to one measured line, so the functionals' agreement on their size shows little, and it's their changes between members that test them. The runs have a frozen core, and on our test molecules r²SCAN's 2p shifts of Al, Si, P and S were on average 6 to 7% larger than all-electron PySCF's, by up to 0.6 eV, and some metals' were off by as large a share or more. A small shift whose initial- and final-state parts nearly cancel can be off by a larger one. A member with unlike atoms of an element gives the sort that its note names. Unless the quantity names an element, that atom can be of another element from one member to the next, as the one that binds comes first. Outside metals each face has its own zero, its vacuum level, so a change of binding energy between faces includes that of their potentials, and spectra wouldn't show it as it stands. Members can differ in their site and coverage, and their own records have the known errors."], "members": [{"member": "H₂O", "note": "2p3/2 of Si in C2H8NOSi, bonded to H, O and N, and to O of the surface; its own record has a doubt; its sort is unchecked against measurements", "r²SCAN": 107.57, "HSE06": 107.62, "PBEsol": 107.42}, {"member": "NH₃", "note": "2p3/2 of Si in C2H9N2Si, bonded to H and 2 N, and to O of the surface; its sort is unchecked against measurements", "r²SCAN": 107.59, "HSE06": 107.63, "PBEsol": 107.47}], "agreement": {"margin": 0.1, "all methods": {"on_each_member's_sign": {"agree": 2, "disagree": 0}, "on_each_pair's_order": {"agree": 0, "disagree": 0, "too_close_to_tell": 1}}, "HSE06 against r²SCAN": {"on_each_member's_sign": {"agree": 2, "disagree": 0}, "on_each_pair's_order": {"agree": 0, "disagree": 0, "too_close_to_tell": 1}, "mean_difference": 0.045, "mean_absolute_difference_as_percent_of_the_mean_size": 0.0, "mean_absolute_difference_in_changes_between_members_as_percent_of_their_mean_size": null}, "PBEsol against r²SCAN": {"on_each_member's_sign": {"agree": 2, "disagree": 0}, "on_each_pair's_order": {"agree": 0, "disagree": 0, "too_close_to_tell": 1}, "mean_difference": -0.135, "mean_absolute_difference_as_percent_of_the_mean_size": 0.1, "mean_absolute_difference_in_changes_between_members_as_percent_of_their_mean_size": null}}}, {"quantity": "N 1s binding energy from the clean face's vacuum level, in eV", "methods_and_checks": ["Plane-wave PAW DFT in VASP 6.6.1, as the difference of total energies with and without a core hole, corrected on a surface for the hole's periodic images. Each functional takes the same structure, which r²SCAN+rVV10 in our DFT code relaxed, mostly from a learned potential's proposal. Each element's binding energies are tied to one measured line, so the functionals' agreement on their size shows little, and it's their changes between members that test them. The runs have a frozen core, and on our test molecules r²SCAN's 2p shifts of Al, Si, P and S were on average 6 to 7% larger than all-electron PySCF's, by up to 0.6 eV, and some metals' were off by as large a share or more. A small shift whose initial- and final-state parts nearly cancel can be off by a larger one. A member with unlike atoms of an element gives the sort that its note names. Unless the quantity names an element, that atom can be of another element from one member to the next, as the one that binds comes first. Outside metals each face has its own zero, its vacuum level, so a change of binding energy between faces includes that of their potentials, and spectra wouldn't show it as it stands. Members can differ in their site and coverage, and their own records have the known errors."], "members": [{"member": "H₂O", "note": "1s of N in C2H8NOSi, bonded to 2 C and Si; its own record has a doubt; its sort is unchecked against measurements", "r²SCAN": 404.22, "HSE06": 404.26, "PBEsol": 404.35}, {"member": "NH₃", "note": "1s of N in C2H9N2Si, bonded to 2 H and Si; its sort is unchecked against measurements", "r²SCAN": 404.81, "HSE06": 404.83, "PBEsol": 404.83}], "agreement": {"margin": 0.1, "all methods": {"on_each_member's_sign": {"agree": 2, "disagree": 0}, "on_each_pair's_order": {"agree": 1, "disagree": 0}}, "HSE06 against r²SCAN": {"on_each_member's_sign": {"agree": 2, "disagree": 0}, "on_each_pair's_order": {"agree": 1, "disagree": 0}, "mean_difference": 0.03, "mean_absolute_difference_as_percent_of_the_mean_size": 0.0, "mean_absolute_difference_in_changes_between_members_as_percent_of_their_mean_size": 3.4}, "PBEsol against r²SCAN": {"on_each_member's_sign": {"agree": 2, "disagree": 0}, "on_each_pair's_order": {"agree": 1, "disagree": 0}, "mean_difference": 0.075, "mean_absolute_difference_as_percent_of_the_mean_size": 0.0, "mean_absolute_difference_in_changes_between_members_as_percent_of_their_mean_size": 18.6}}}, {"quantity": "C 1s binding energy from the clean face's vacuum level, in eV", "methods_and_checks": ["Plane-wave PAW DFT in VASP 6.6.1, as the difference of total energies with and without a core hole, corrected on a surface for the hole's periodic images. Each functional takes the same structure, which r²SCAN+rVV10 in our DFT code relaxed, mostly from a learned potential's proposal. Each element's binding energies are tied to one measured line, so the functionals' agreement on their size shows little, and it's their changes between members that test them. The runs have a frozen core, and on our test molecules r²SCAN's 2p shifts of Al, Si, P and S were on average 6 to 7% larger than all-electron PySCF's, by up to 0.6 eV, and some metals' were off by as large a share or more. A small shift whose initial- and final-state parts nearly cancel can be off by a larger one. A member with unlike atoms of an element gives the sort that its note names. Unless the quantity names an element, that atom can be of another element from one member to the next, as the one that binds comes first. Outside metals each face has its own zero, its vacuum level, so a change of binding energy between faces includes that of their potentials, and spectra wouldn't show it as it stands. Members can differ in their site and coverage, and their own records have the known errors."], "members": [{"member": "H₂O", "note": "1s of C in C2H8NOSi, bonded to 3 H and N; its own record has a doubt; its sort is unchecked against measurements", "r²SCAN": 291.29, "HSE06": 291.31, "PBEsol": 291.24}, {"member": "NH₃", "note": "1s of C in C2H9N2Si, bonded to 3 H and N; its sort is unchecked against measurements", "r²SCAN": 291.13, "HSE06": 291.16, "PBEsol": 291.09}], "agreement": {"margin": 0.1, "all methods": {"on_each_member's_sign": {"agree": 2, "disagree": 0}, "on_each_pair's_order": {"agree": 1, "disagree": 0}}, "HSE06 against r²SCAN": {"on_each_member's_sign": {"agree": 2, "disagree": 0}, "on_each_pair's_order": {"agree": 1, "disagree": 0}, "mean_difference": 0.025, "mean_absolute_difference_as_percent_of_the_mean_size": 0.0, "mean_absolute_difference_in_changes_between_members_as_percent_of_their_mean_size": 6.3}, "PBEsol against r²SCAN": {"on_each_member's_sign": {"agree": 2, "disagree": 0}, "on_each_pair's_order": {"agree": 1, "disagree": 0}, "mean_difference": -0.045, "mean_absolute_difference_as_percent_of_the_mean_size": 0.0, "mean_absolute_difference_in_changes_between_members_as_percent_of_their_mean_size": 6.2}}}, {"quantity": "shift from the substrate's own line, of a surface atom that the species has changed, in eV", "methods_and_checks": ["Plane-wave PAW DFT in VASP 6.6.1, as the difference of total energies with and without a core hole, corrected on a surface for the hole's periodic images. Each functional takes the same structure, which r²SCAN+rVV10 in our DFT code relaxed, mostly from a learned potential's proposal. Each element's binding energies are tied to one measured line, so the functionals' agreement on their size shows little, and it's their changes between members that test them. The runs have a frozen core, and on our test molecules r²SCAN's 2p shifts of Al, Si, P and S were on average 6 to 7% larger than all-electron PySCF's, by up to 0.6 eV, and some metals' were off by as large a share or more. A small shift whose initial- and final-state parts nearly cancel can be off by a larger one. A member with unlike atoms of an element gives the sort that its note names. Unless the quantity names an element, that atom can be of another element from one member to the next, as the one that binds comes first. Outside metals each face has its own zero, its vacuum level, so a change of binding energy between faces includes that of their potentials, and spectra wouldn't show it as it stands. Members can differ in their site and coverage, and their own records have the known errors."], "members": [{"member": "H₂O", "note": "1s of surface O bonded to Si, and to Si of the species; its own record has a doubt; its sort is unchecked against measurements", "r²SCAN": -0.15, "HSE06": -0.17, "PBEsol": -0.12}, {"member": "NH₃", "note": "1s of surface O bonded to Si, and to Si of the species; its sort is unchecked against measurements", "r²SCAN": -0.01, "HSE06": -0.04, "PBEsol": 0.03}], "agreement": {"margin": 0.1, "all methods": {"on_each_member's_sign": {"agree": 1, "disagree": 0, "too_close_to_tell": 1}, "on_each_pair's_order": {"agree": 1, "disagree": 0}}, "HSE06 against r²SCAN": {"on_each_member's_sign": {"agree": 1, "disagree": 0, "too_close_to_tell": 1}, "on_each_pair's_order": {"agree": 1, "disagree": 0}, "mean_difference": -0.025, "mean_absolute_difference_as_percent_of_the_mean_size": null, "mean_absolute_difference_in_changes_between_members_as_percent_of_their_mean_size": 7.1}, "PBEsol against r²SCAN": {"on_each_member's_sign": {"agree": 1, "disagree": 0, "too_close_to_tell": 1}, "on_each_pair's_order": {"agree": 1, "disagree": 0}, "mean_difference": 0.035, "mean_absolute_difference_as_percent_of_the_mean_size": null, "mean_absolute_difference_in_changes_between_members_as_percent_of_their_mean_size": 7.1}}}]}